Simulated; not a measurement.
{"formula": "NaCrSeS", "space_group": "R3m", "property": "band gap", "method": {"name": "HSE06, without phonons or spin–orbit coupling", "program": "dft", "known_error": "In our tests on 44 magnetic insulators of 3d metals, HSE06 missed the measured gap, mostly an edge of absorption, by 0.7 eV on average, and was usually too wide."}, "notes": ["The least direct gap is taken within one spin.", "HSE06's band edges were sought on its k-mesh, at points where the ground state's bands lie at or near their edges, and where its own levels pointed to a narrower gap. So a place that symmetry doesn't fix is usually taken from those bands, and is only rough.", "HSE06 can open a false gap in a magnetic chalcogenide, pnictide or intermetallic compound of V, Cr, Fe, Co or Ni that is really a metal, or make a real gap far too wide: in one of our tests three times the measured one.", "Coordinates of k are in the reciprocal axes of the conventional cell.", "The remaining notes are on the crystal's structure and ground state.", "r²SCAN can choose the wrong magnetic order, or give one to a crystal that really has none."], "caution": "The crystal's structure or ground state is in some doubt; see the notes after the results.", "values": {"band_gap_eV": 1.83, "gap_type": "indirect", "valence_top_at": "Γ", "conduction_bottom_at": "near k = (0.26, 0, 0.99)", "least_direct_gap_eV": 2.39, "least_direct_gap_at": "near k = (0.22, 0, 0.89)"}, "structure": {"cell": {"a": 3.666, "c": 19.843}, "sites": [["Na", "3a", 0, 0, 0], ["Cr", "3a", 0, 0, 0.4909], ["Se", "3a", 0, 0, 0.2284], ["S", "3a", 0, 0, 0.7606]], "relaxed_in": "r²SCAN", "starting_structure": "a calculated one from the Open Quantum Materials Database"}, "ground_state": {"method": "r²SCAN", "program": "dft", "energy_above_hull_meV_per_atom": 7, "band_gap_eV": 1.39, "magnetic_order": "ferromagnetic", "kind_of_order_is_decided_in_this_method": false}, "notes_on_the_results": {"notes": ["Both edges belong to the majority spin.", "The remaining notes are on the crystal's structure and ground state.", "The magnetic order is undecided, since the lowest states are too close to rank with confidence.", "The gap depends on the order: in r²SCAN and on the same k-points, another state, with opposed spins and no net moment, has a gap that is 0.20 eV wider."]}, "run_times": {"this_property": ["HSE06 single point with band energies (4 atoms, 108 k-points, bands at 4 k-points, spin-polarised): 15 s on 16 vCPUs (AMD EPYC).", "PBEsol+U single point (4 atoms, 32 k-points, spin-polarised): 4 s on 4 vCPUs (AMD EPYC).", "HSE06 single point (4 atoms, 108 k-points, spin-polarised): 7 s on 16 vCPUs (AMD EPYC).", "Together these used 6.1 vCPU-minutes."]}}